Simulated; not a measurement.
{"material": "amorphous Hf₀.₇B₀.₃O₁.₈₅ on GaN", "family": "amorphous insulators on GaN and silicon carbide", "design": {"channel": "GaN", "host": "Hf", "guest": "B", "share": 0.3, "nitrogen": 0}, "what": "one cell of amorphous Hf₀.₇B₀.₃O₁.₈₅", "formula": "Hf28B12O74", "method": "Quenched from the melt with the learned potential PET-MAD, which also gave the vibrations, and relaxed with its cell in r²SCAN (our DFT code). The gap with vibrations is from one snapshot, so its difference from the gap at rest is noisy. A gap is at Γ. It passes over one filled level for every 20 anions, and up to as many empty ones that are spread over fewer than ten atoms. The optical permittivity is from r²SCAN in VASP.", "check_against_measurements": {"summary": "Barriers for holes were compared with 18 photoemission values from three groups, mostly of simple oxides on GaN. A change of insulator within one group's values was 0.63 eV off, against 1.03 eV for predicting no change, but among the metal oxides alone it was hardly better than predicting no change. Barriers for electrons failed the same check (1.6 eV off, no better than no change), and oxynitrides, the interface's own dipole and the other properties are unchecked.", "properties": {"barrier for holes": {"bar": "missed, with an error in a change of 0.63 eV, where 0.5 was allowed and predicting no change gives 1.03", "least_change_taken_as_resolved": "0.65 eV"}}, "failed": {"barrier for electrons": "an error in a change of 1.63 eV, against a bar of 0.50 and 1.60 for predicting no change"}}, "known_limit": "Against 12 measured cases on GaN and SiC, ten of this method's conduction edges were within about 0.8 eV, as often high as low. MgO's was about 3 eV too low, and that of an oxide of Al and Ti 1.5 eV too high. So a change in the barrier for electrons between insulators was no better than predicting none.", "caveats": ["By our own rule, a cell is partly crystallised if its cations' strongest Bragg peak is over half a perfect crystal's. Glassy ones have 0.15 to 0.4 of it, and some lie between.", "The hybrid's gaps of these glasses can miss those of real films by about 2 eV either way. Silica's is 9.9 eV against a measured 8.9 (Afanas'ev and Stesmans, 2000), and MgO's barriers on GaN are 2.3 eV for holes and 0.1 for electrons, against a measured 1.2 and 2.8 (Supardan and colleagues, 2019)."], "quench_ps": 14.1, "partly_crystallised": false, "density_g_cm3": 6.843, "optical_permittivity_zz": 3.506, "gap_ev": {"r2scan": 4.916, "hse06": 6.029, "dielectric_dependent_pbe0": 7.139, "dielectric_dependent_pbe0_with_vibrations": 7.007}, "cations": {"B": {"anions_around": 2.833, "median_bond_angstrom": 1.366}, "Hf": {"anions_around": 6.107, "median_bond_angstrom": 2.091}}, "largest_force_left_ev_angstrom": 0.051, "structure_from_learned_potential": {"lattice_angstrom": [[11.516, 0.0, 0.0], [0.0, 11.516, 0.0], [0.0, 0.0, 11.516]], "sites_fractional": [["O", 0.9941, 0.4591, 0.4666], ["B", 0.8023, 0.6252, 0.3532], ["O", 0.0894, 0.5156, 0.2366], ["O", 0.3939, 0.3102, 0.7093], ["Hf", 0.3508, 0.0172, 0.1888], ["O", 0.8367, 0.5929, 0.6424], ["Hf", 0.0799, 0.5101, 0.8443], ["O", 0.9154, 0.578, 0.8624], ["Hf", 0.4069, 0.3267, 0.3583], ["O", 0.7069, 0.5533, 0.3549], ["O", 0.1466, 0.1935, 0.8736], ["Hf", 0.4432, 0.7565, 0.2819], ["O", 0.4431, 0.5709, 0.6783], ["Hf", 0.0665, 0.1281, 0.2936], ["O", 0.0918, 0.6292, 0.5348], ["O", 0.1465, 0.6306, 0.9485], ["Hf", 0.0314, 0.3024, 0.5776], ["Hf", 0.4442, 0.9724, 0.8813], ["O", 0.5651, 0.0427, 0.7668], ["Hf", 0.6745, 0.7828, 0.5022], ["O", 0.8857, 0.8142, 0.9257], ["O", 0.1025, 0.9117, 0.9885], ["O", 0.8164, 0.0253, 0.8076], ["O", 0.536, 0.6916, 0.4273], ["O", 0.6518, 0.4849, 0.0733], ["Hf", 0.7085, 0.2785, 0.4886], ["O", 0.2736, 0.8417, 0.5801], ["O", 0.9296, 0.04, 0.3433], ["Hf", 0.3197, 0.2706, 0.8772], ["O", 0.5035, 0.6087, 0.9228], ["O", 0.5423, 0.8326, 0.9161], ["Hf", 0.5528, 0.5324, 0.5146], ["O", 0.7572, 0.403, 0.858], ["O", 0.3227, 0.6489, 0.3311], ["O", 0.5827, 0.378, 0.394], ["O", 0.0463, 0.2484, 0.4109], ["O", 0.0223, 0.2687, 0.1935], ["B", 0.3697, 0.8906, 0.6259], ["Hf", 0.4631, 0.1525, 0.663], ["O", 0.6226, 0.8723, 0.3144], ["O", 0.402, 0.4421, 0.5037], ["Hf", 0.0373, 0.6915, 0.2369], ["Hf", 0.6273, 0.7154, 0.012], ["O", 0.4524, 0.3429, 0.9548], ["B", 0.9339, 0.0229, 0.464], ["B", 0.1111, 0.1346, 0.7718], ["Hf", 0.2682, 0.523, 0.2363], ["O", 0.6154, 0.9426, 0.5314], ["O", 0.6956, 0.867, 0.1084], ["O", 0.9014, 0.5887, 0.2983], ["O", 0.9985, 0.3998, 0.9694], ["B", 0.0874, 0.5127, 0.5156], ["O", 0.2891, 0.8774, 0.8818], ["O", 0.9481, 0.1182, 0.0092], ["Hf", 0.9495, 0.9857, 0.9045], ["B", 0.882, 0.7529, 0.0292], ["O", 0.2084, 0.0299, 0.3263], ["O", 0.6688, 0.4211, 0.5944], ["O", 0.0262, 0.7342, 0.7041], ["B", 0.1021, 0.6623, 0.6519], ["B", 0.6652, 0.8736, 0.2127], ["O", 0.1817, 0.5971, 0.7147], ["Hf", 0.4759, 0.4829, 0.0422], ["Hf", 0.8255, 0.4845, 0.9895], ["O", 0.2322, 0.4123, 0.8213], ["O", 0.5352, 0.679, 0.1539], ["O", 0.8455, 0.4187, 0.1549], ["O", 0.4413, 0.4445, 0.2171], ["O", 0.8012, 0.6622, 0.0435], ["O", 0.6948, 0.6864, 0.8383], ["O", 0.4392, 0.8403, 0.7087], ["O", 0.2391, 0.3023, 0.0535], ["Hf", 0.6857, 0.4119, 0.2382], ["B", 0.2603, 0.2211, 0.1381], ["O", 0.9957, 0.4116, 0.7163], ["O", 0.0617, 0.0295, 0.7828], ["O", 0.7711, 0.8415, 0.6512], ["O", 0.305, 0.5486, 0.0577], ["O", 0.3579, 0.1139, 0.8019], ["Hf", 0.9633, 0.4021, 0.2962], ["O", 0.6187, 0.2519, 0.1971], ["B", 0.2131, 0.6277, 0.0421], ["B", 0.1949, 0.8929, 0.9347], ["O", 0.1015, 0.793, 0.3527], ["Hf", 0.5308, 0.698, 0.7682], ["O", 0.392, 0.9148, 0.3671], ["Hf", 0.7261, 0.0172, 0.6658], ["O", 0.6509, 0.1416, 0.371], ["O", 0.4343, 0.186, 0.4711], ["O", 0.5156, 0.0721, 0.2459], ["O", 0.3444, 0.2152, 0.2196], ["Hf", 0.0586, 0.2459, 0.0224], ["O", 0.8549, 0.2931, 0.5923], ["O", 0.0418, 0.9857, 0.5043], ["Hf", 0.508, 0.0286, 0.4276], ["O", 0.2514, 0.3877, 0.3387], ["O", 0.167, 0.4316, 0.5585], ["O", 0.8442, 0.051, 0.5352], ["O", 0.6329, 0.1688, 0.6055], ["Hf", 0.8174, 0.4366, 0.7015], ["O", 0.8076, 0.334, 0.3524], ["O", 0.183, 0.1257, 0.1333], ["B", 0.6016, 0.1578, 0.2623], ["O", 0.6233, 0.6661, 0.6198], ["O", 0.8032, 0.7333, 0.401], ["Hf", 0.8534, 0.7186, 0.7531], ["O", 0.3694, 0.8552, 0.1555], ["O", 0.1234, 0.1904, 0.6683], ["O", 0.9489, 0.7797, 0.121], ["Hf", 0.3111, 0.4623, 0.663], ["O", 0.1865, 0.6854, 0.142], ["O", 0.4037, 0.0538, 0.0259], ["Hf", 0.1813, 0.9049, 0.4462], ["O", 0.3982, 0.0037, 0.5859]]}, "structure_after_r2scan": {"lattice_angstrom": [[11.434, 0.071, 0.187], [0.071, 11.592, -0.019], [0.187, -0.019, 11.559]], "sites_fractional": [["O", 0.9929, 0.4575, 0.4692], ["B", 0.8002, 0.623, 0.3541], ["O", 0.0944, 0.5173, 0.24], ["O", 0.3952, 0.3101, 0.7059], ["Hf", 0.3557, 0.0247, 0.1799], ["O", 0.8381, 0.5919, 0.6516], ["Hf", 0.0789, 0.5117, 0.8432], ["O", 0.9189, 0.5878, 0.8719], ["Hf", 0.4091, 0.3244, 0.357], ["O", 0.7055, 0.5501, 0.3581], ["O", 0.1462, 0.1949, 0.8747], ["Hf", 0.4462, 0.7552, 0.2866], ["O", 0.4413, 0.5685, 0.6822], ["Hf", 0.0732, 0.1277, 0.2965], ["O", 0.0897, 0.627, 0.5334], ["O", 0.1553, 0.6224, 0.9485], ["Hf", 0.0338, 0.3009, 0.5792], ["Hf", 0.4409, 0.9729, 0.8746], ["O", 0.5636, 0.0389, 0.7616], ["Hf", 0.6725, 0.7821, 0.5082], ["O", 0.8792, 0.8172, 0.9311], ["O", 0.0914, 0.9123, 0.9904], ["O", 0.813, 0.0252, 0.8058], ["O", 0.5362, 0.6934, 0.4313], ["O", 0.6552, 0.4756, 0.0747], ["Hf", 0.7103, 0.2765, 0.488], ["O", 0.2675, 0.8435, 0.5839], ["O", 0.929, 0.0452, 0.3387], ["Hf", 0.3192, 0.273, 0.8743], ["O", 0.5051, 0.6064, 0.9263], ["O", 0.533, 0.8308, 0.9119], ["Hf", 0.5554, 0.5319, 0.5124], ["O", 0.7613, 0.4072, 0.8599], ["O", 0.323, 0.6498, 0.3325], ["O", 0.5845, 0.3743, 0.3952], ["O", 0.0537, 0.249, 0.4125], ["O", 0.0259, 0.2676, 0.1961], ["B", 0.365, 0.889, 0.6272], ["Hf", 0.462, 0.1522, 0.6591], ["O", 0.6165, 0.8759, 0.3109], ["O", 0.4042, 0.4437, 0.5018], ["Hf", 0.0396, 0.6925, 0.2392], ["Hf", 0.6215, 0.7206, 0.0101], ["O", 0.4537, 0.3417, 0.9494], ["B", 0.9395, 0.0264, 0.4578], ["B", 0.1111, 0.1364, 0.7747], ["Hf", 0.2733, 0.523, 0.2392], ["O", 0.6167, 0.9438, 0.5287], ["O", 0.6856, 0.8746, 0.1021], ["O", 0.9029, 0.5872, 0.3014], ["O", 0.9981, 0.4009, 0.9682], ["B", 0.0857, 0.5106, 0.5167], ["O", 0.2842, 0.8811, 0.885], ["O", 0.941, 0.1237, 0.0074], ["Hf", 0.9414, 0.9894, 0.9066], ["B", 0.8774, 0.7514, 0.0313], ["O", 0.2194, 0.0304, 0.3178], ["O", 0.6692, 0.4206, 0.5924], ["O", 0.0253, 0.7367, 0.7016], ["B", 0.1016, 0.6624, 0.6488], ["B", 0.6562, 0.8798, 0.2073], ["O", 0.1803, 0.5972, 0.7111], ["Hf", 0.4809, 0.4767, 0.0403], ["Hf", 0.8271, 0.4869, 0.9916], ["O", 0.2301, 0.4112, 0.8183], ["O", 0.5356, 0.6745, 0.1555], ["O", 0.851, 0.4227, 0.157], ["O", 0.4468, 0.4413, 0.2176], ["O", 0.7929, 0.6646, 0.0458], ["O", 0.6915, 0.6872, 0.839], ["O", 0.4355, 0.8371, 0.7068], ["O", 0.2361, 0.3037, 0.0504], ["Hf", 0.6881, 0.4087, 0.2389], ["B", 0.2584, 0.2234, 0.1334], ["O", 0.9922, 0.4116, 0.7179], ["O", 0.0599, 0.0328, 0.7877], ["O", 0.7662, 0.8394, 0.6539], ["O", 0.3094, 0.5422, 0.0605], ["O", 0.3558, 0.1158, 0.7995], ["Hf", 0.9671, 0.4029, 0.2978], ["O", 0.6224, 0.2498, 0.1995], ["B", 0.2179, 0.6219, 0.0427], ["B", 0.1866, 0.8946, 0.9367], ["O", 0.1048, 0.7979, 0.3495], ["Hf", 0.5268, 0.6946, 0.7697], ["O", 0.3881, 0.9047, 0.3821], ["Hf", 0.7267, 0.015, 0.664], ["O", 0.6499, 0.1391, 0.3724], ["O", 0.4315, 0.1834, 0.4717], ["O", 0.5138, 0.0747, 0.2478], ["O", 0.341, 0.2199, 0.2148], ["Hf", 0.0539, 0.247, 0.0232], ["O", 0.856, 0.2905, 0.5909], ["O", 0.0542, 0.0003, 0.4883], ["Hf", 0.5043, 0.023, 0.4281], ["O", 0.2551, 0.3909, 0.3433], ["O", 0.1658, 0.4311, 0.5601], ["O", 0.8502, 0.0463, 0.5357], ["O", 0.6344, 0.1685, 0.6055], ["Hf", 0.8141, 0.4341, 0.6998], ["O", 0.8107, 0.3319, 0.3515], ["O", 0.1851, 0.1258, 0.1281], ["B", 0.6025, 0.1575, 0.266], ["O", 0.6236, 0.6618, 0.6213], ["O", 0.7977, 0.7315, 0.3998], ["Hf", 0.8531, 0.7197, 0.757], ["O", 0.3828, 0.8621, 0.163], ["O", 0.1243, 0.1908, 0.671], ["O", 0.9477, 0.7695, 0.1209], ["Hf", 0.3115, 0.4618, 0.6599], ["O", 0.1899, 0.6847, 0.1404], ["O", 0.407, 0.0587, 0.0186], ["Hf", 0.1941, 0.9044, 0.4386], ["O", 0.3962, 0.0017, 0.5881]]}, "run_times": ["r²SCAN and HSE06 on the channel's crystal in our DFT code (4 atoms): 11 s on 16 vCPUs (Intel Xeon).", "melt, quench and vibrations of the glass with PET-MAD, 6 runs (114 atoms): 2,538 to 2,713 s each on 4 vCPUs (AMD EPYC).", "r²SCAN relaxation of the glass in our DFT code, 6 runs (114 atoms): 170 to 969 s each on 16 vCPUs (AMD EPYC, Intel Xeon).", "levels of the glass in our DFT code, once with HSE06 and twice with dielectric-dependent PBE0, 6 runs (114 atoms): 505 to 909 s each on 16 vCPUs (AMD EPYC, Intel Xeon).", "melt and quench of the insulator on the channel with PET-MAD, 10 runs (291 atoms): 1,188 to 1,873 s each on 16 vCPUs (AMD EPYC).", "r²SCAN relaxation of the stack in our DFT code, 10 runs (381 atoms): 717 to 1,431 s each on 16 vCPUs (Intel Xeon)."]}